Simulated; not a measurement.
{"formula": "NbPd6Bi", "space_group": "P4/mmm", "property": "Bader charges", "method": {"name": "r²SCAN, with Bader's analysis of the density", "program": "our DFT code", "known_error": "In our tests on over 100 crystals, our DFT code's and VASP's mean charges of an element differed by 0.01 e in the median, and by about 0.3 e at most, in perchlorates, where our DFT code's match a calculation with all the electrons."}, "notes": ["Sites are numbered by element in the order of the structure's list, and are given only where an element's atoms differ by 0.05 e or more.", "A Bader charge is not an oxidation state: in a salt it's usually smaller, and in an alloy it also counts how the atoms share the space.", "Our own script averages the atoms' charges, and gives any maximum of the density on a bond between two like atoms of a non-metal or metalloid to those atoms.", "Electrons between the atoms, as in an electride, count as an atom's unless the density has a maximum there.", "The values leave out spin–orbit coupling."], "structure": {"cell": {"a": 4.001, "c": 8.168}, "sites": [["Nb", "1a", 0, 0, 0], ["Pd", "1c", 0.5, 0.5, 0], ["Pd", "1d", 0.5, 0.5, 0.5], ["Pd", "4i", 0, 0.5, 0.2292], ["Bi", "1b", 0, 0, 0.5]], "relaxed_in": "r²SCAN", "starting_structure": "a calculated one from the Alexandria database"}, "values": {"mean_charges_e": {"Nb": 1.53, "Pd": -0.34, "Bi": 0.48}, "charges_of_unlike_sites_e": {"Pd1": -0.38, "Pd2": -0.27, "Pd3": -0.34}, "mean_basin_volumes_Å3": {"Nb": 12.7, "Pd": 16.4, "Bi": 19.8}}, "ground_state": {"method": "r²SCAN", "program": "our DFT code", "energy_above_hull_meV_per_atom": 36, "magnetic_order": "none"}, "run_times": {"this_property": ["Our DFT code, r²SCAN single point with Bader charges (8 atoms, 648 k-points): 20 s on 4 vCPUs (AMD EPYC)."]}}